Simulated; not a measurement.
{"formula": "RbKAgBi", "space_group": "Amm2", "property": "spin–orbit splittings at the band edges", "method": {"name": "r²SCAN with spin–orbit coupling", "program": "dft", "known_error": "In our tests on 11 semiconductors with no atom heavier than tellurium, r²SCAN's split-off energies were typically 5% under the measured ones (in Carrier and Wei, arXiv:cond-mat/0403409), while its gaps are usually too narrow, and its spin splittings have had only one test against measurement (Sakano et al., arXiv:1205.3005)."}, "notes": ["The bands, and so the gap, were made self-consistent with spin–orbit coupling, with no atom moved.", "Coordinates of k are in the reciprocal axes of the conventional cell.", "The remaining notes are on the crystal's structure and ground state.", "The gap in r²SCAN+rVV10 is typically 20 to 30% too narrow, by our tests.", "With spin–orbit coupling a gap in r²SCAN+rVV10 is usually too narrow, so it needn't be nearer the real one than the gap without."], "values": {"r²SCAN_gap_without_the_coupling_eV": 1.17, "r²SCAN_gap_with_the_coupling_eV": 0.93, "valence_top_at": "near k = (0.39, 0.06, 0.4)", "conduction_bottom_at": "Γ", "valence_spin_splitting_meV": 28, "conduction_spin_splitting_meV": 0, "conduction_spin_splitting_coefficient_α_eV_Å": 0.11}, "structure": {"cell": {"a": 6.416, "b": 10.816, "c": 8.462}, "sites": [["Rb", "4d", 0, 0.1727, 0], ["K", "4e", 0.5, 0.1708, 0.3057], ["Ag", "4c", 0.2485, 0, 0.6495], ["Bi", "2a", 0, 0, 0.3811], ["Bi", "2b", 0.5, 0, 0.916]], "relaxed_in": "r²SCAN+rVV10", "starting_structure": "a calculated one from the Open Quantum Materials Database"}, "ground_state": {"method": "r²SCAN+rVV10", "program": "dft", "energy_above_hull_meV_per_atom": 5, "magnetic_order": "none"}, "notes_on_the_results": {"notes": ["Without the coupling, neither edge is a threefold level that lies clear of the other bands, so no split-off energy is given.", "Spins at the valence edge: the band's two branches lie 28 meV apart. The edge is a valley away from the k-points at which time reversal makes them meet, so it has no linear coefficient. Of such points the band comes nearest to the edge at the zone-boundary point k = (0.5, 0.5, 0.5), 54 meV lower, near which its branches part by 2αk, with α of 1.00 eV Å roughly along [0 0 1], 0.49 along [1 0 0], and next to nothing at right angles to both.", "Spins at the conduction edge: the band's two branches lie within 1 meV of each other. Near Γ they part by 2αk, with a linear coefficient α of 0.11 eV Å along [0 1 0] and next to nothing across it. The spins keep mostly to one axis, along [1 0 0]. Their component along it makes up 99% of their squared length, with each direction of k weighted by its splitting squared. Rashba's pattern makes up 40% of the spins' squared length, with the same weights."]}, "run_times": {"this_property": ["r²SCAN single point, 2 runs (8 atoms): 11 s (36 k-points) and 20 s (144 k-points) on 4 vCPUs (Intel Xeon).", "r²SCAN single point with band energies, 2 runs (8 atoms, 36 k-points): 18 s (bands at 18 k-points) and 31 s (bands at 55 k-points) on 4 vCPUs (Intel Xeon).", "r²SCAN+SOC single point with band energies (8 atoms, 36 k-points, with a search for the band edges over many further k-points): 39 s on 16 vCPUs (AMD EPYC).", "Together these used 16 vCPU-minutes."]}}